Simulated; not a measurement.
{"material": "Cu(001) on BaF₂(111) (fluorite structure)", "family": "metal films on oxides and halides", "design": {"metal": "Cu(001)", "substrate": "BaF2(111)"}, "interface": "Cu(001) on BaF₂(111) (fluorite structure)", "metal_structure": "fcc", "model": "A clean film on a clean face, at 0 K. It is strained to a common cell with at least six of its atoms to a layer, and never to a smaller one or a multiple of that, even where the two lattices match, so it usually meets the face at many different sites. The work of adhesion is the work to part them, or twice the metal's surface energy if that is less. The contact angle follows from it by the Young–Dupré equation.", "method": "r²SCAN+rVV10 with PAW at 450 eV, in the DFT code. The learned potential PET-MAD searched for the face's reconstruction and the film's placing, and DFT relaxed the lowest that it found, with the ceramic's lower half held and the film's outer layers rigid. There is no dipole correction. Each material's crystal and surface energy, and an insulator's band edges, were calculated once beforehand, and aren't among this design's timed runs.", "check_against_measurements": {"summary": "The work of adhesion was compared with published wetting, mostly read at second hand (Harding 1970, Ogino 1973, Li 1992, Gladkikh 2015, and others). Nearly all is of liquid drops, whose works were divided by 0.78, the median ratio of the liquids' measured tensions to the calculated surface energies. On 46 pairs, changes were 0.73 J/m² off, against 0.84 for predicting none, but changes of substrate alone were no better than predicting none, and Fe, Co and Ni on silica came out about 1 J/m² too low. So the least change is supported only for a change of metal. A single contact angle, fitted to all pairs, does better, at 0.60. Pairs that reacted in the laboratory were left out, though some are allowed here, such as Ti on MgO. The angle was not scored, and the height and the barrier are unchecked. Three pairs that were found later, on Y₂O₃ and BaTiO₃, were missed by 0.4 to 0.6 J/m², and leave those figures nearly as they are. Only 16 of the listed crystals were compared, so the rest are unchecked, as are films of Sb, Bi and compounds.", "properties": {"work of adhesion": {"bar": "missed, with an error in a change of 0.73 J/m² where at most 0.45 was allowed, and 73% of signs right where 80% were needed", "least_change_taken_as_resolved": "0.8 J/m²"}}, "failed": {"a work of adhesion's change between two substrates": "an error in a change of 0.68 J/m², against a bar of 0.45 and 0.60 for predicting no change"}}, "work_of_adhesion_J_per_m2": 0.52, "work_to_part_J_per_m2": 0.52, "work_to_part_before_sides_relax_J_per_m2": 0.58, "work_to_part_by_PET_MAD_J_per_m2": 0.35, "given_back_as_sides_relax_J_per_m2": {"film": 0.04, "ceramic": 0.02}, "contact_angle_degrees": 138, "metal_surface_energy_J_per_m2": 2.02, "ceramic_surface_energy_mean_of_both_faces_J_per_m2": 0.43, "first_layer_above_highest_ceramic_atom_angstrom": 2.25, "first_layer_to_nearest_ceramic_atom": {"Cu–F": {"least_angstrom": 2.19, "mean_angstrom": 2.82, "film_atoms": 15, "film_atoms_near_the_least": 5, "near_means_within_angstrom": 0.35}, "Cu–Ba": {"least_angstrom": 3.29, "mean_angstrom": 3.58, "film_atoms": 15, "film_atoms_near_the_least": 10, "near_means_within_angstrom": 0.35}}, "in_the_top_angstrom_of_a_cell_of_the_bare_face": "1 F and 1 Ba", "area_angstrom2": 98.6, "film_principal_strains": [0.0382, -0.001], "angle_as_laid_between_film_shortest_in_plane_bond_and_face_shortest_repeat_degrees": 0.0, "k_mesh": [4, 2, 1], "electron_barrier_with_HSE06_edges_eV": 3.22, "ceramic_HSE06_gap_on_its_mesh_eV": 8.87, "barrier_range_over_the_middle_atoms_eV": 0.15, "barrier_definition": "The bulk's HSE06 conduction edge, lined up on the electrostatic potential at the slab's middle atoms, less the slab's r²SCAN+rVV10 Fermi level. The range is the span of those atoms' line-ups. That span is between single sites of a thin, relaxed slab, and isn't the mean's error. In 173 test designs the innermost atoms alone moved the mean by at most about 0.25 eV.", "bulk_HSE06_and_r2SCAN_edges_seconds_on_16_CPUs": 5, "structure_relaxed_by_PET_MAD": {"cell_angstrom": [[6.535, 3.773, 0.0], [-6.535, 11.319, 0.0], [0.0, 0.0, 27.436]], "elements": ["F", "F", "F", "F", "F", "F", "Ba", "Ba", "Ba", "Ba", "Ba", "Ba", "F", "F", "F", "F", "F", "F", "F", "F", "F", "F", "F", "F", "Ba", "Ba", "Ba", "Ba", "Ba", "Ba", "F", "F", "F", "F", "F", "F", "F", "F", "F", "F", "F", "F", "Ba", "Ba", "Ba", "Ba", "Ba", "Ba", "F", "F", "F", "F", "F", "F", "Cu", "Cu", "Cu", "Cu", "Cu", "Cu", "Cu", "Cu", "Cu", "Cu", "Cu", "Cu", "Cu", "Cu", "Cu", "Cu", "Cu", "Cu", "Cu", "Cu", "Cu", "Cu", "Cu", "Cu", "Cu", "Cu", "Cu", "Cu", "Cu", "Cu", "Cu", "Cu", "Cu", "Cu", "Cu", "Cu", "Cu", "Cu", "Cu", "Cu", "Cu", "Cu", "Cu", "Cu", "Cu", "Cu", "Cu", "Cu", "Cu", "Cu", "Cu", "Cu", "Cu", "Cu", "Cu", "Cu", "Cu", "Cu", "Cu", "Cu"], "positions_angstrom": [[0.006, 10.062, 5.5], [-4.351, 10.062, 5.5], [2.184, 6.288, 5.5], [-2.173, 6.288, 5.5], [-2.173, 13.835, 5.5], [0.006, 2.515, 5.5], [-2.176, 8.804, 6.322], [0.002, 12.577, 6.322], [0.002, 5.03, 6.322], [2.18, 8.804, 6.322], [-4.355, 12.577, 6.322], [4.359, 5.03, 6.322], [-4.351, 7.547, 7.232], [-2.172, 11.32, 7.232], [-2.172, 3.774, 7.232], [0.006, 7.547, 7.232], [-6.529, 11.32, 7.232], [2.184, 3.774, 7.232], [-2.177, 8.805, 8.972], [0.002, 12.578, 8.972], [0.002, 5.032, 8.972], [2.18, 8.805, 8.972], [2.18, 1.259, 8.972], [4.358, 5.032, 8.972], [-4.357, 7.546, 9.886], [-2.178, 11.319, 9.886], [-2.178, 3.773, 9.886], [-0.0, 7.546, 9.886], [0.0, 0.0, 9.886], [2.178, 3.773, 9.886], [0.004, 10.046, 10.876], [-4.348, 10.059, 10.823], [2.168, 6.299, 10.874], [-2.169, 6.296, 10.861], [-2.198, 13.824, 10.829], [0.0, 2.522, 10.818], [-4.392, 7.528, 12.627], [-2.138, 11.295, 12.614], [-2.215, 3.755, 12.618], [0.005, 7.548, 12.684], [-6.587, 11.288, 12.549], [2.171, 3.82, 12.607], [-0.014, 10.061, 13.525], [-4.387, 10.081, 13.437], [2.176, 6.27, 13.523], [-2.185, 6.284, 13.486], [-2.221, 13.814, 13.454], [-0.008, 2.479, 13.428], [-2.306, 8.803, 14.477], [-0.013, 12.729, 14.504], [-0.068, 4.901, 14.487], [2.223, 8.817, 14.436], [-4.402, 12.562, 14.175], [4.465, 4.956, 14.497], [0.872, 17.037, 16.706], [2.164, 14.79, 16.726], [3.534, 12.526, 16.529], [4.778, 10.262, 16.774], [-0.419, 19.371, 16.528], [-1.354, 15.816, 16.525], [-0.016, 13.494, 16.515], [1.328, 11.261, 16.706], [2.585, 8.993, 16.525], [-2.614, 18.085, 16.7], [3.014, 18.302, 16.738], [4.32, 16.024, 16.736], [5.696, 13.804, 16.783], [6.931, 11.505, 16.726], [1.769, 20.603, 16.782], [1.269, 18.818, 18.384], [2.595, 16.546, 18.418], [3.905, 14.258, 18.392], [5.203, 12.032, 18.41], [6.526, 9.741, 18.41], [-0.867, 17.57, 18.34], [0.374, 15.262, 18.325], [1.747, 13.026, 18.347], [3.037, 10.769, 18.366], [4.35, 8.493, 18.362], [-3.018, 16.294, 18.395], [-1.725, 14.049, 18.342], [-0.43, 11.812, 18.393], [0.903, 9.499, 18.392], [2.183, 7.284, 18.389], [0.864, 17.055, 20.156], [2.172, 14.791, 20.156], [3.479, 12.527, 20.156], [4.786, 10.264, 20.156], [-0.442, 19.319, 20.156], [-1.314, 15.797, 20.156], [-0.007, 13.534, 20.156], [1.3, 11.27, 20.156], [2.607, 9.006, 20.156], [-2.621, 18.061, 20.156], [3.043, 18.313, 20.156], [4.35, 16.049, 20.156], [5.657, 13.785, 20.156], [6.964, 11.521, 20.156], [1.736, 20.577, 20.156], [1.3, 18.816, 21.936], [2.607, 16.552, 21.936], [3.914, 14.288, 21.936], [5.221, 12.024, 21.936], [6.528, 9.76, 21.936], [-0.878, 17.558, 21.936], [0.429, 15.294, 21.936], [1.736, 13.03, 21.936], [3.043, 10.767, 21.936], [4.35, 8.503, 21.936], [-3.057, 16.3, 21.936], [-1.75, 14.037, 21.936], [-0.442, 11.773, 21.936], [0.864, 9.509, 21.936], [2.172, 7.245, 21.936]]}, "structure_relaxed_by_DFT": {"cell_angstrom": [[6.535, 3.773, 0.0], [-6.535, 11.319, 0.0], [0.0, 0.0, 27.436]], "elements": ["F", "F", "F", "F", "F", "F", "Ba", "Ba", "Ba", "Ba", "Ba", "Ba", "F", "F", "F", "F", "F", "F", "F", "F", "F", "F", "F", "F", "Ba", "Ba", "Ba", "Ba", "Ba", "Ba", "F", "F", "F", "F", "F", "F", "F", "F", "F", "F", "F", "F", "Ba", "Ba", "Ba", "Ba", "Ba", "Ba", "F", "F", "F", "F", "F", "F", "Cu", "Cu", "Cu", "Cu", "Cu", "Cu", "Cu", "Cu", "Cu", "Cu", "Cu", "Cu", "Cu", "Cu", "Cu", "Cu", "Cu", "Cu", "Cu", "Cu", "Cu", "Cu", "Cu", "Cu", "Cu", "Cu", "Cu", "Cu", "Cu", "Cu", "Cu", "Cu", "Cu", "Cu", "Cu", "Cu", "Cu", "Cu", "Cu", "Cu", "Cu", "Cu", "Cu", "Cu", "Cu", "Cu", "Cu", "Cu", "Cu", "Cu", "Cu", "Cu", "Cu", "Cu", "Cu", "Cu", "Cu", "Cu", "Cu", "Cu"], "positions_angstrom": [[0.006, 10.062, 5.5], [-4.351, 10.062, 5.5], [2.184, 6.288, 5.5], [-2.173, 6.288, 5.5], [-2.173, 13.835, 5.5], [0.006, 2.515, 5.5], [-2.176, 8.804, 6.322], [0.002, 12.577, 6.322], [0.002, 5.03, 6.322], [2.18, 8.804, 6.322], [-4.355, 12.577, 6.322], [4.359, 5.03, 6.322], [-4.351, 7.547, 7.232], [-2.172, 11.32, 7.232], [-2.172, 3.774, 7.232], [0.006, 7.547, 7.232], [-6.529, 11.32, 7.232], [2.184, 3.774, 7.232], [-2.177, 8.805, 8.972], [0.002, 12.578, 8.972], [0.002, 5.032, 8.972], [2.18, 8.805, 8.972], [2.18, 1.259, 8.972], [4.358, 5.032, 8.972], [-4.357, 7.546, 9.886], [-2.178, 11.319, 9.886], [-2.178, 3.773, 9.886], [0.0, 7.546, 9.886], [0.0, 0.0, 9.886], [2.178, 3.773, 9.886], [0.003, 10.05, 10.82], [-4.351, 10.054, 10.777], [2.17, 6.295, 10.819], [-2.17, 6.292, 10.813], [-2.192, 13.826, 10.786], [-0.003, 2.52, 10.779], [-4.383, 7.513, 12.558], [-2.129, 11.287, 12.549], [-2.212, 3.756, 12.558], [0.014, 7.549, 12.601], [-6.576, 11.284, 12.506], [2.181, 3.818, 12.548], [-0.009, 10.065, 13.486], [-4.373, 10.064, 13.406], [2.182, 6.265, 13.485], [-2.17, 6.282, 13.455], [-2.2, 13.815, 13.434], [0.001, 2.483, 13.411], [-2.273, 8.796, 14.344], [0.002, 12.668, 14.371], [-0.043, 4.937, 14.344], [2.214, 8.814, 14.35], [-4.379, 12.555, 14.046], [4.44, 4.973, 14.358], [0.88, 17.054, 16.657], [2.174, 14.812, 16.657], [3.524, 12.533, 16.514], [4.792, 10.272, 16.714], [-0.42, 19.366, 16.518], [-1.336, 15.82, 16.513], [0.001, 13.501, 16.5], [1.322, 11.265, 16.656], [2.599, 9.002, 16.495], [-2.615, 18.083, 16.652], [3.022, 18.31, 16.688], [4.333, 16.036, 16.685], [5.688, 13.808, 16.723], [6.941, 11.51, 16.691], [1.769, 20.594, 16.721], [1.282, 18.823, 18.324], [2.604, 16.552, 18.357], [3.908, 14.274, 18.322], [5.211, 12.036, 18.346], [6.531, 9.751, 18.346], [-0.87, 17.575, 18.284], [0.397, 15.276, 18.275], [1.752, 13.036, 18.281], [3.042, 10.773, 18.299], [4.351, 8.503, 18.298], [-3.023, 16.3, 18.337], [-1.722, 14.052, 18.278], [-0.427, 11.806, 18.335], [0.898, 9.509, 18.324], [2.187, 7.276, 18.322], [0.87, 17.06, 20.066], [2.177, 14.796, 20.066], [3.484, 12.532, 20.066], [4.791, 10.268, 20.066], [-0.438, 19.324, 20.066], [-1.309, 15.802, 20.066], [-0.002, 13.538, 20.066], [1.305, 11.274, 20.066], [2.612, 9.01, 20.066], [-2.616, 18.066, 20.066], [3.048, 18.318, 20.066], [4.355, 16.054, 20.066], [5.662, 13.79, 20.066], [6.969, 11.526, 20.066], [1.741, 20.582, 20.066], [1.305, 18.821, 21.846], [2.612, 16.557, 21.846], [3.919, 14.293, 21.846], [5.226, 12.029, 21.846], [6.533, 9.765, 21.846], [-0.873, 17.563, 21.846], [0.434, 15.299, 21.846], [1.741, 13.035, 21.846], [3.048, 10.771, 21.846], [4.355, 8.508, 21.846], [-3.052, 16.305, 21.846], [-1.745, 14.041, 21.846], [-0.438, 11.778, 21.846], [0.87, 9.514, 21.846], [2.177, 7.25, 21.846]]}, "run_times": ["search of a film's placings with PET-MAD (114 atoms): 87 s on 16 vCPUs (AMD EPYC).", "r²SCAN+rVV10 relaxation of a slab, 5 runs (54 to 114 atoms): 53 to 477 s each on 16 vCPUs (AMD EPYC, Intel Xeon).", "r²SCAN+rVV10 levels of a slab (114 atoms): 188 s on 16 vCPUs (Intel Xeon)."]}